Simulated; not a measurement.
{"formula": "La4Ge2Sb", "space_group": "I-42d", "property": "magnetic ordering temperature, exchange couplings and magnons", "method": {"name": "r²SCAN linear response, with a classical Monte Carlo", "program": "The DFT code and UppASD 6.0.2"}, "notes": ["The spins are turned slightly, with all the electrons free to relax, and the energy is mapped on E = −Σ J e·e over pairs of unit vectors, so a positive J favours parallel spins.", "The model leaves out anisotropy, which can hold a collinear order against a small gain.", "The Curie–Weiss temperature is much rougher than an ordering temperature, and can have the wrong sign where couplings compete.", "A coupling's neighbours are the number of such pairs that an atom of its first site has, on average.", "The values leave out spin–orbit coupling."], "caution": "Some of these results are doubtful; see the notes after them.", "values": {"curie_temperature_K": null, "mean_field_temperature_K": null, "curie_weiss_temperature_K": 32, "model_keeps_the_order": false, "magnon_bandwidth_meV": null, "mean_spins_with_what_they_induce_μB": {"La": 0.14}, "chief_couplings": [{"pair": "La–La", "distance_Å": 3.6, "neighbours": 1, "J_meV": 1.16}, {"pair": "La–La", "distance_Å": 3.66, "neighbours": 1, "J_meV": 0.36}, {"pair": "La–La", "distance_Å": 3.86, "neighbours": 1, "J_meV": 0.59}, {"pair": "La–La", "distance_Å": 4.12, "neighbours": 2, "J_meV": 0.4}, {"pair": "La–La", "distance_Å": 4.31, "neighbours": 2, "J_meV": 0.77}, {"pair": "La–La", "distance_Å": 4.54, "neighbours": 2, "J_meV": 0.24}, {"pair": "La–La", "distance_Å": 4.64, "neighbours": 2, "J_meV": 0.24}, {"pair": "La–La", "distance_Å": 6.01, "neighbours": 1, "J_meV": 0.27}]}, "structure": {"cell": {"a": 9.552, "c": 9.432}, "sites": [["La", "16e", 0.0675, 0.1762, 0.3155], ["Ge", "8d", 0.3704, 0.25, 0.125], ["Sb", "4a", 0, 0, 0]], "relaxed_in": "r²SCAN", "starting_structure": "a calculated one from the Alexandria database"}, "ground_state": {"method": "r²SCAN", "program": "dft", "energy_above_hull_meV_per_atom": 8, "magnetic_order": "ferromagnetic", "kind_of_order_is_decided_in_this_method": false}, "notes_on_the_results": {"notes": ["No d or f shell in it has a moment of over 0.25 μB, so the model takes the atoms with the largest moments for its spins. Such moments needn't act as rigid spins, so its temperatures may be far off.", "In this calculation it is a metal.", "All of one atom's couplings add up to: La +8.20 meV. The model fades them out between 12 and 24 Å, and each sum is of the faded ones, though the chief couplings are given whole. Couplings that aren't listed change these sums markedly.", "Cooled in UppASD, the model ends in a spiral with a period of about 52 Å, 0.07 meV per spin below this order. That gain is 1.6% of the cooled state's energy. In that state the La–La pairs at 10.10 Å that are parallel in this order have a mean cosine of +0.42, and the La–La pairs at 13.16 Å that are parallel in this order have a mean cosine of +0.09.", "In a classical Monte Carlo (UppASD) the cooled state orders at 27 K, against 32 K in mean field. Since that state isn't the collinear order that was calculated, neither of its temperatures is given as a value. Moments this small change their size as they turn, which the model leaves out, so the temperatures may be wrong by a factor of two or more.", "The response is on a k-mesh of 216 points, with a smearing of 0.1 eV.", "A metal's distant couplings converge slowly. In our test on 142 metals of up to 16 atoms, by the force theorem, a k-mesh 1.5 times as fine, with the couplings faded out by 36 Å, changed the mean-field temperature by a median 1%. It changed those stiffnesses and magnon speeds that we would give as values by a median 3%, and one in ten by over 14%, and it reversed the order's stability against small turns in 9 of the metals.", "The remaining notes are on the crystal's structure and ground state.", "The magnetic order is undecided, since the lowest states are too close to rank with confidence. DFT often gives a metal weak moments that the real one lacks, so this one's may not be real."]}, "run_times": {"this_property": ["r²SCAN single point (14 atoms, 32 k-points, spin-polarised, light settings): 29 s on 4 vCPUs (AMD EPYC).", "r²SCAN single point with exchange couplings (14 atoms, 6×6×6 k-mesh, spin-polarised): 16 min on 60 vCPUs (Intel Xeon).", "UppASD, classical Heisenberg Monte Carlo temperature scan with the model's ground state (8 spins and 4,272 couplings per cell, supercells of some thousands of spins): 22 min on 2 vCPUs (AMD EPYC).", "Together these used 17 vCPU-hours."]}}